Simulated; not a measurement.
{"material": "amorphous Al₃₂Zn₂₅P₂₃B₂₀ oxide", "nominal_atomic_percent": {"Al": 12.28, "B": 7.68, "O": 61.61, "P": 8.83, "Zn": 9.6}, "how_its_cells_were_made": "The learned potential PET-MAD-S 1.6 cooled 6 melts of about 102 atoms (starting temperature 3900 to 4200 K) at 110 K/ps, with its pressure corrected to DFT's, to 45% of their starting temperature, and then to 300 K in a few ps. VASP, in r²SCAN+rVV10 without spin, then relaxed each glass's atoms and volume at 0 K. Springs kept the hot anions from pairing. So fast a quench leaves more disorder than a real glass has, and the composition may really crystallise or unmix.", "cell": "Number 3 of 6. One cell's values scatter about the glass's.", "atoms_in_the_cell": {"Al": 13, "B": 8, "O": 63, "P": 9, "Zn": 9}, "structure": {"method": "A learned potential's quench, last relaxed in r²SCAN+rVV10 by our DFT code.", "cubic_cell_side_angstrom": 10.671, "positions_angstrom": {"Al": [[4.85, 8.76, 10.44], [9.66, 3.48, 5.88], [10.14, 6.5, 6.7], [3.47, 5.3, 8.66], [2.78, 2.11, 8.8], [6.67, 2.76, 0.24], [5.67, 2.05, 5.43], [7.22, 7.87, 0.54], [10.43, 0.99, 9.22], [6.47, 6.12, 9.43], [5.46, 4.91, 6.7], [0.41, 9.0, 5.01], [6.38, 5.22, 1.95]], "B": [[4.92, 0.53, 9.2], [3.95, 0.86, 3.63], [0.66, 4.46, 1.9], [7.49, 3.56, 3.9], [3.48, 4.11, 5.8], [4.76, 1.21, 1.32], [9.45, 9.22, 9.66], [1.17, 6.55, 8.95]], "O": [[10.09, 8.98, 1.89], [6.98, 4.03, 6.85], [0.42, 5.22, 3.0], [4.6, 0.85, 4.81], [9.83, 2.39, 10.11], [2.49, 6.63, 1.9], [8.61, 7.43, 6.65], [5.21, 6.08, 2.97], [8.1, 7.49, 2.1], [2.48, 1.41, 7.1], [5.49, 8.28, 4.23], [3.42, 5.15, 6.72], [1.6, 10.17, 5.77], [7.17, 3.11, 9.23], [5.6, 3.94, 1.01], [5.87, 8.81, 1.18], [1.23, 6.65, 10.37], [2.4, 6.7, 8.32], [8.61, 2.99, 4.49], [3.63, 5.8, 10.49], [2.82, 3.79, 9.17], [0.05, 6.23, 8.33], [6.31, 2.96, 4.07], [1.86, 3.86, 1.66], [8.16, 2.83, 1.2], [6.16, 0.04, 8.77], [0.06, 10.56, 3.65], [5.94, 1.25, 0.65], [8.01, 9.76, 3.18], [5.7, 6.1, 5.44], [1.54, 1.33, 9.78], [9.81, 5.19, 5.62], [4.71, 0.42, 2.51], [0.72, 7.5, 5.94], [7.66, 4.75, 3.17], [4.2, 10.29, 9.92], [8.5, 8.59, 10.33], [6.89, 6.08, 0.48], [5.99, 7.79, 9.55], [0.21, 2.4, 5.32], [9.61, 9.63, 5.88], [1.4, 8.65, 3.46], [3.15, 8.22, 0.06], [7.93, 5.4, 8.69], [9.55, 7.83, 4.02], [2.69, 3.95, 4.75], [10.34, 10.14, 10.11], [7.45, 9.6, 7.1], [9.17, 3.41, 7.61], [5.23, 5.39, 8.4], [1.54, 10.3, 1.48], [10.41, 1.93, 1.88], [4.48, 1.72, 8.83], [8.51, 0.79, 8.44], [10.21, 4.26, 1.05], [6.75, 1.27, 6.63], [2.68, 1.3, 3.48], [2.13, 9.73, 8.17], [3.45, 6.81, 4.58], [9.63, 8.93, 8.27], [3.66, 1.91, 0.96], [4.63, 3.37, 6.11], [0.22, 0.64, 7.56]], "P": [[7.84, 3.97, 8.13], [2.63, 6.82, 0.44], [5.0, 6.86, 4.29], [7.26, 0.39, 7.75], [8.85, 8.89, 6.95], [9.64, 2.82, 0.87], [0.71, 9.65, 2.57], [8.87, 8.56, 2.86], [1.59, 0.08, 7.18]], "Zn": [[1.84, 1.72, 1.66], [2.03, 10.08, 10.13], [3.59, 3.83, 0.53], [2.02, 2.02, 5.12], [2.29, 5.53, 3.52], [9.93, 1.63, 3.81], [6.03, 9.59, 2.91], [2.48, 6.95, 6.31], [9.38, 5.77, 3.75]]}}, "density": {"method": "The volume that VASP's r²SCAN+rVV10 gave after the learned potential's quench.", "known_error": "It was 4% from the measured density (root mean square) in 45 oxide glasses and dense films.", "g_per_cm3": 3.16}, "thermal_conductivity": {"method": "Calculated by the harmonic theory of Allen and Feldman, in r²SCAN+rVV10 without spin, by our plane-wave PAW DFT code. That relaxed the cell's atoms again at its volume, to 0.003 eV/Å, and found its force constants by perturbation theory, at 500 eV and Γ. They were interpolated to 4×4×4 wavevectors, with the long-ranged forces of the Born charges. A mode's diffusivity sums its couplings to the others by the heat flux, and we gave that sum's delta function a Gaussian's standard deviation of 1.5 meV, which is four spacings of the lower half of the modes. The modes have Bose–Einstein statistics, and the structure is frozen at every temperature. Anharmonicity, the long free paths of sound waves, any electrons' heat and a film's interfaces are left out.", "known_error": "It usually reads low, and it failed its check on films. For about 55 bulk oxide glasses at room temperature, it gave a median 0.8 of the measured value, and 0.65 to 1.1 for eight in ten. About a quarter of those were measured as diffusivities, which we multiplied by our own heat capacities. For 19 oxide and nitride films the median was 0.8 too, but that range was 0.5 to 1.6, and it predicted the changes between one laboratory's films no better than assuming none. In–Zn and In–Ga–Zn oxides read 0.45 to 0.75, and no oxide of Hf or Zr could be checked. Other temperatures are nearly unchecked, and the cold values can be much lower still, as Si₃N₄'s was at 100 K.", "at_300_k_w_per_m_k": 0.724, "along_x_y_and_z_at_300_k_w_per_m_k": [0.724, 0.615, 0.833], "by_temperature_w_per_m_k": {"100 K": 0.391, "150 K": 0.524, "200 K": 0.614, "250 K": 0.677, "300 K": 0.724, "400 K": 0.787, "500 K": 0.826, "600 K": 0.851}}, "dielectric_response": {"method": "Perturbation theory in r²SCAN+rVV10 by our DFT code, on a shifted 2×2×2 mesh, with the ions' part from the harmonic modes at Γ. One soft mode can dominate that part in a cell.", "known_error": "These weren't themselves checked against measurements. In 356 oxide cells both constants were a median 2% above those of a method in VASP, whose static constant erred by about 25% against measured oxides. That one was 1.6 to 1.8 times too high for five of nine films with much La or Zr, and only 0.4 to 0.6 of the four highest measured constants, those of Nb₂O₅, SrTa₂O₆, LaLuO₃ and a bismuth borate.", "electronic_dielectric_constant": 2.62, "static_dielectric_constant": 6.86, "mean_born_charges_e": {"Al": 2.79, "B": 2.15, "O": -1.66, "P": 3.48, "Zn": 2.19}}, "run_times": ["r²SCAN+rVV10 relaxation, perturbation theory with a field and Allen–Feldman sums in our DFT code (102 atoms): 426 s on 16 vCPUs (AMD EPYC)."]}